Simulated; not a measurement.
{"formula": "V13Rh3", "space_group": "Amm2", "property": "plasma frequency and Fermi velocity", "method": {"name": "r²SCAN", "program": "The DFT code and BoltzTraP2 26.3.1", "known_error": "In our tests on 28 metals, its plasma frequencies missed the measured ones by 13% in the median and were mostly too high, most of all in the magnets Fe and FeSn, at 1.7 and 2.6 times the measured."}, "notes": ["BoltzTraP2 interpolated the bands from 432 irreducible k-points. The sums over the Fermi surface are at 300 K, without spin–orbit coupling. The plasma frequency is Drude's, unscreened. All electrons are taken to have one mean free path λ, which isn't calculated. Correlations that make electrons heavier are left out."], "structure": {"cell": {"a": 5.952, "b": 8.439, "c": 8.411}, "sites": [["V", "2a", 0, 0, 0], ["V", "2a", 0, 0, 0.495], ["V", "2b", 0.5, 0, 0.0014], ["V", "4c", 0.247, 0, 0.2422], ["V", "4d", 0, 0.2428, 0.2468], ["V", "4e", 0.5, 0.2486, 0.7449], ["V", "8f", 0.249, 0.2495, 0.9972], ["Rh", "2b", 0.5, 0, 0.4815], ["Rh", "4c", 0.2446, 0, 0.7518]], "relaxed_in": "r²SCAN", "starting_structure": "a calculated one from the Alexandria database"}, "values": {"plasma_frequency_eV": 4.02, "rms_fermi_velocity_1e5_m_per_s": 3.47, "resistivity_times_mean_free_path_1e-16_ohm_m2": 11.7, "lowest_plasma_frequency_eV": 3.94, "highest_plasma_frequency_eV": 4.07, "resistivity_times_mean_free_path_along_best_axis_1e-16_ohm_m2": 11.6, "resistivity_times_mean_free_path_along_worst_axis_1e-16_ohm_m2": 11.9}, "ground_state": {"method": "r²SCAN", "program": "dft", "energy_above_hull_meV_per_atom": 26, "magnetic_order": "none"}, "notes_on_the_results": {"notes": ["The plasma frequency is 4.07 eV along a, 4.04 along b and 3.94 along c, with a root mean square of 4.02. On their own k-mesh, these sums have 0.68 states per eV and atom at the Fermi level.", "The resistivity times λ is 11.6 × 10⁻¹⁶ Ω m² along a, 11.6 along c and 11.9 along b, with a harmonic mean of 11.7."]}, "run_times": {"this_property": ["r²SCAN single point with band energies, 5 runs (16 atoms, 200 k-points): from 18 s (bands at 75 k-points) to 63 s (bands at 432 k-points) on 16 vCPUs (AMD EPYC), summing to 3.6 min.", "BoltzTraP2, band interpolation and Boltzmann transport, 3 runs (16 atoms, 14 bands): from 6 s (75 irreducible k-points) to 7 s (432 irreducible k-points) on 4 vCPUs (AMD EPYC), summing to 20 s.", "Together these used 59 vCPU-minutes."]}}